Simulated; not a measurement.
{"formula": "Na5Mo2F13", "space_group": "C2/m", "property": "Bader charges", "method": {"name": "r²SCAN+U (U = 2.7 eV on Mo), with Bader's analysis of the density", "program": "our DFT code", "known_error": "In our tests on over 100 crystals, our DFT code's and VASP's mean charges of an element differed by 0.01 e in the median, and by about 0.3 e at most, in perchlorates, where our DFT code's match a calculation with all the electrons."}, "notes": ["A Bader charge is not an oxidation state: in a salt it's usually smaller, and in an alloy it also counts how the atoms share the space.", "Our own script averages the atoms' charges, and gives any maximum of the density on a bond between two like atoms of a non-metal or metalloid to those atoms.", "The remaining notes are on the crystal's structure and ground state.", "The gap in r²SCAN+U may be too narrow, but a U on Mo or W can also open a gap in a crystal that is really a metal.", "r²SCAN+U can choose the wrong magnetic order, or give one to a crystal that really has none."], "caution": "The crystal's structure or ground state is in some doubt; see the notes after the results.", "values": {"mean_charges_e": {"Na": 0.91, "Mo": 2.62, "F": -0.75}, "mean_basin_volumes_Å3": {"Na": 8.2, "Mo": 10.5, "F": 14.6}}, "structure": {"cell": {"a": 11.421, "b": 5.436, "c": 8.302, "beta": 97.01}, "sites": [["Na", "2a", 0, 0, 0], ["Na", "4i", 0.1623, 0, 0.4258], ["Na", "4i", 0.28, 0, 0.8463], ["Mo", "4i", 0.4262, 0, 0.2593], ["F", "2d", 0, 0.5, 0.5], ["F", "8j", 0.0594, 0.2619, 0.2461], ["F", "8j", 0.1344, 0.2795, 0.9256], ["F", "8j", 0.1824, 0.2621, 0.6434]], "relaxed_in": "r²SCAN+U (U = 2.7 eV on Mo)", "starting_structure": "a calculated one from the Open Quantum Materials Database"}, "ground_state": {"method": "r²SCAN+U", "program": "our DFT code", "energy_above_hull_meV_per_atom": 0, "magnetic_order": "antiferromagnetic"}, "notes_on_the_results": {"notes": ["The remaining notes are on the crystal's structure and ground state.", "In rougher runs, whose k-points may differ, another magnetic order lies only 2.0 meV per Mo above the one that is given, and has a gap in r²SCAN+U that is about 0.3 eV narrower."]}, "run_times": {"this_property": ["Our DFT code, r²SCAN+U single point with Bader charges (20 atoms, 180 k-points, spin-polarised): 50 s on 16 vCPUs (AMD EPYC)."]}}